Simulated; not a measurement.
{"formula": "NaInS2", "space_group": "R-3m", "property": "refractive index and optical absorption", "method": {"name": "r²SCAN by independent particles, moved to HSE06's gap, without excitons, local fields, phonons or spin–orbit coupling", "program": "dft", "known_error": "In our tests on 54 crystals with direct gaps over 1.2 eV, it missed the refractive index measured below the gap by 3% on average, while Abbe numbers were about a quarter too high, and absorption near the edge was often only half the measured."}, "notes": ["The onsets share the error of HSE06's gap. In our tests on 150 semiconductors to which it gave 1 to 4 eV, HSE06 missed the measured gap by 0.3 eV on average, and was up to about 1 eV too narrow in ionic ones.", "Coordinates of k are in the reciprocal axes of the conventional cell.", "The remaining notes are on the crystal's structure and ground state.", "The gap in r²SCAN is typically 20 to 30% too narrow, by our tests."], "caution": "The crystal's structure or ground state is in some doubt; see the notes after the results.", "structure": {"cell": {"a": 3.822, "c": 19.915}, "sites": [["Na", "3a", 0, 0, 0], ["In", "3b", 0, 0, 0.5], ["S", "6c", 0, 0, 0.24]], "relaxed_in": "r²SCAN", "starting_structure": "a measured one from the Crystallography Open Database"}, "values": {"refractive_index_at_long_wavelengths": 2.34, "electronic_permittivity": 5.45, "refractive_index_at_589_nm": 2.45, "refractive_index_at_589_nm_by_polarisation": {"across c": 2.49, "along c": 2.37}, "birefringence_at_long_wavelengths": 0.098, "birefringence_at_589_nm": 0.121, "abbe_number": 16, "onset_of_direct_absorption_at_1_per_μm_eV": 3.44, "onset_above_band_gap_eV": 0.64, "onset_of_direct_absorption_at_10_per_μm_eV": 4.1, "direct_absorption_at_589_nm_per_μm": 0, "efficiency_of_an_ideal_solar_cell_0.5_μm_thick_by_direct_absorption_percent": 1.6}, "ground_state": {"method": "r²SCAN", "program": "dft", "energy_above_hull_meV_per_atom": 0, "magnetic_order": "none"}, "notes_on_the_results": {"notes": ["Every transition is moved up by 0.51 eV, which makes the least direct gap 3.03 eV, as in HSE06. The band gap in HSE06 is 2.80 eV, and without phonons nothing is absorbed between the two.", "The transition across r²SCAN's least direct gap, at the zone-boundary point k = (0, 0.5, 1), is forbidden or nearly so: its Kane energy 2|p|²/m is under 0.01 eV. The first transition at that point whose mean Kane energy is 1 eV or more lies 1.52 eV higher.", "Direct absorption that is under 1 per μm, but can still matter in a thick piece, begins at the least direct gap of 3.03 eV.", "Some polarisation reaches 1 per μm at 3.38 eV, and at 3.54 eV all of them do, a spread of 0.16 eV. By axis, it is first reached at 3.38 eV across c and 3.54 eV along c.", "Up to 10 eV, the mean ε₂, smoothed, has peaks of 11 at 5.4 eV, 9.4 at 6.9 eV and 8.5 at 8.4 eV.", "Sunlight (AM1.5G) offers 3.1 mA/cm² above the band gap of 2.80 eV, of which a film 500 nm thick on a mirror, with no reflection at its front, absorbs 0.7 by direct transitions. With only the radiative loss of a perfect absorber with that gap, a film's efficiency would be 1.6%.", "The remaining notes are on the crystal's structure and ground state.", "Learned potentials relaxed some other structures of this formula and put them higher, and DFT didn't calculate them, so one may still be lower."]}, "run_times": {"this_property": ["HSE06 single point with band energies (4 atoms, 108 k-points, bands at 4 k-points): 11 s on 16 vCPUs (AMD EPYC).", "r²SCAN single point with independent-particle optics, 2 runs (4 atoms, 242 k-points): 6 s (1 k-point for the optics, 9 empty bands) and 56 s (17 empty bands) on 4 vCPUs (AMD EPYC).", "Together these used 7.1 vCPU-minutes."]}}